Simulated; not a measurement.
{"formula": "K2Sr2TeO6", "space_group": "C2/m", "property": "band gap", "method": {"name": "HSE06, without phonons or spin–orbit coupling, but for the values that name the coupling", "program": "dft", "known_error": "In our tests on 150 semiconductors to which it gave 1 to 4 eV, HSE06 missed the measured gap by 0.3 eV on average, and was up to about 1 eV too narrow in ionic ones."}, "notes": ["The change that spin–orbit coupling makes to the gap is from HSE06 made self-consistent with it.", "Coordinates of k are in the reciprocal axes of the conventional cell."], "structure": {"cell": {"a": 6.191, "b": 10.332, "c": 6.528, "beta": 106.25}, "sites": [["K", "4g", 0, 0.1625, 0], ["Sr", "4h", 0, 0.3378, 0.5], ["Te", "2c", 0, 0, 0.5], ["O", "4i", 0.2038, 0, 0.3191], ["O", "8j", 0.1842, 0.1369, 0.6732]], "relaxed_in": "r²SCAN", "starting_structure": "a calculated one from the Alexandria database"}, "values": {"band_gap_eV": 4.0, "gap_type": "indirect", "valence_top_at": "zone-boundary point k = (0, 1, 0)", "conduction_bottom_at": "Γ", "least_direct_gap_eV": 4.06, "least_direct_gap_at": "Γ", "band_gap_with_spin_orbit_eV": 4.0, "least_direct_gap_with_spin_orbit_eV": 4.06}, "ground_state": {"method": "r²SCAN", "program": "dft", "energy_above_hull_meV_per_atom": 43, "band_gap_eV": 2.95, "band_gap_with_spin_orbit_eV": 2.95, "magnetic_order": "none"}, "run_times": {"this_property": ["HSE06 single point with band energies, 2 runs (11 atoms): 11 s (3×3×3 k-mesh, bands at 1 k-point) and 22 s (48 k-points, bands at 3 k-points) on 16 vCPUs (Intel Xeon).", "HSE06+SOC single point with band energies (11 atoms, 3×3×3 k-mesh, bands at 1 k-point): 58 s on 16 vCPUs (Intel Xeon).", "Together these used 24 vCPU-minutes."]}}